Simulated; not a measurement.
{"material": "amorphous Ti₃₈Zr₃₃Nb₂₉ oxide", "family": "optical oxide films and glasses", "design": {"base": "Nb", "second": "Zr", "second_percent": 33, "third": "Ti", "third_percent": 38, "fourth": null, "fourth_percent": 0}, "nominal_atomic_percent": {"Nb": 9.22, "O": 68.2, "Ti": 12.08, "Zr": 10.49}, "method": "One cell of this glass, which learned potentials quenched from the melt and DFT then relaxed. One cell's values scatter about the glass's. Springs kept the hot anions from pairing. So fast a quench leaves more disorder than a real glass has, and the composition may really crystallise or unmix. VASP then calculated the cells in r²SCAN+rVV10 at one k-point, without spin. A cell counts as relaxed if no force is over 0.15 eV/Å. A learned potential proposes how the ions follow a strain or a field, and directions in which it slides are pinned. That can leave one cell's modulus a fifth too high. The moduli are Voigt's averages, an upper bound. Neighbours are counted within 1.32 times the cation's usual distance to its three nearest anions, and their means are over the cations. The mean bond length averages each kind of bond's median. The formation energy is from the elements' crystals and molecules, whose runs had their own cutoff and k-meshes, with no correction. The electrons' responses are plain r²SCAN's. The spectrum is of independent electrons on a finer mesh, with the empty bands raised by HSE06's shift. Tauc's line is fitted where α is 30,000 to 200,000 per cm, and no gap is given where it ends well below the cells' lowest transitions. The index is at 633 nm, from ε∞ in a finite field, with that spectrum's dispersion.", "check_against_measurements": {"summary": "Against measurements on dense films and bulk glasses of oxides and oxynitrides, this method's mean error, and its root-mean-square error in a change, were: density 1% low and 5% (45 cases); Young's modulus 18% low and 21% (29 cases); index 1% high and 3% (34 cases); dielectric constant κ 3% low and 37% (76 cases); Tauc gap 13% low and 23% (31 cases, and 1 with no value). Over amorphous materials of all sorts, they were 1% high and 2% for 50 bond lengths, and 1% high and 13% for 53 coordination numbers. No formation energy or thermal conductivity was compared.", "properties": {"density": {"bar": "met", "least_change_taken_as_resolved": "12%"}, "Young's modulus": {"bar": "missed, with an error in a change of 21% (23% among films), against a bar of 11% and 64% for predicting no change", "least_change_taken_as_resolved": "26%"}, "refractive index": {"bar": "missed, with an error in a change of 4.1% among films, against a bar of 3.5% and 19% for predicting no change", "least_change_taken_as_resolved": "7%"}, "dielectric constant κ": {"bar": "missed, with an error in a change of 37% (45% among films), against a bar of 15% and 90% for predicting no change", "least_change_taken_as_resolved": "57%"}, "Tauc gap": {"bar": "missed, with an error in a change of 23%, against a bar of 9% and 39% for predicting no change", "least_change_taken_as_resolved": "26%"}, "mean bond length": {"bar": "missed, with an error in a change of 2.7% among films, against a bar of 2% and 22% for predicting no change", "least_change_taken_as_resolved": "4%"}, "mean coordination number": {"bar": "missed, with an error in a change of 13% (15% among films), against a bar of 10% and 69% for predicting no change", "least_change_taken_as_resolved": "17%"}}}, "known_limit": "In the comparison with measurements, five of nine films with much La or Zr had a calculated κ of 1.6 to 1.8 times the measured one, though two of LaLuO₃ had a third too little. So a rise in κ that comes from adding either may not be real.", "atoms_in_the_cell": {"Nb": 10, "O": 69, "Ti": 12, "Zr": 10}, "density_g_per_cm3": 4.609, "youngs_modulus_gpa": 121.304, "mean_coordination": 5.906, "mean_bond_length_angstrom": 2.022, "formation_energy_ev_per_atom": -3.244, "static_dielectric_constant": 22.581, "refractive_index": 2.259, "tauc_gap_ev": 4.097, "bulk_modulus_gpa": 89.852, "shear_modulus_gpa": 47.571, "electronic_dielectric_constant": 4.854, "hse06_gap_between_levels_at_gamma_ev": 4.023, "failures": [], "structure_from_the_learned_potential": {"cubic_cell_side_angstrom": 10.819, "positions_angstrom": {"Nb": [[4.563, 9.383, 1.684], [7.321, 3.735, 1.189], [3.6, 3.478, 4.587], [6.584, 2.544, 5.709], [7.995, 4.909, 7.341], [9.118, 9.886, 10.105], [0.323, 2.862, 8.097], [7.093, 6.86, 9.952], [4.62, 4.694, 9.191], [4.882, 1.589, 10.333]], "O": [[8.771, 0.238, 3.259], [7.885, 4.257, 2.981], [2.282, 4.761, 5.018], [3.833, 9.237, 10.746], [0.437, 4.453, 9.685], [0.684, 0.938, 1.649], [4.426, 5.362, 4.095], [1.001, 6.803, 5.434], [5.64, 1.043, 6.183], [3.282, 1.326, 0.219], [4.396, 2.825, 8.813], [1.711, 9.869, 9.139], [2.771, 5.497, 2.169], [10.553, 1.7, 9.562], [8.551, 8.536, 4.859], [4.258, 7.61, 2.197], [2.831, 2.706, 3.015], [6.254, 9.717, 2.862], [8.719, 6.094, 8.901], [5.932, 8.763, 5.811], [8.039, 6.738, 6.587], [1.463, 2.98, 0.589], [1.165, 7.426, 2.756], [9.611, 6.155, 3.531], [8.413, 10.716, 6.214], [7.514, 10.285, 8.999], [1.674, 7.655, 7.869], [2.278, 6.921, 10.575], [9.945, 10.021, 8.4], [10.095, 8.191, 6.958], [3.402, 10.352, 2.663], [7.79, 5.538, 0.353], [9.279, 3.842, 8.373], [10.483, 2.042, 6.624], [7.108, 3.118, 7.393], [8.313, 2.345, 4.899], [2.835, 1.574, 5.256], [5.718, 4.897, 1.89], [3.601, 6.788, 6.059], [8.93, 3.376, 0.364], [6.407, 5.32, 8.551], [6.858, 4.689, 5.562], [10.446, 6.07, 0.564], [9.595, 8.684, 2.096], [0.759, 10.413, 6.154], [6.905, 2.022, 2.078], [5.516, 3.118, 4.08], [3.559, 4.559, 10.818], [0.322, 4.315, 2.469], [3.138, 8.648, 4.613], [5.768, 0.109, 0.539], [3.392, 5.485, 8.201], [3.361, 10.231, 6.5], [1.111, 4.474, 7.295], [10.735, 2.268, 3.884], [9.534, 4.819, 5.822], [6.661, 6.865, 3.691], [6.765, 8.026, 8.424], [0.021, 10.025, 0.197], [4.794, 0.418, 8.821], [6.003, 3.153, 10.694], [6.356, 8.349, 0.194], [8.589, 0.19, 0.791], [5.21, 6.276, 10.402], [4.339, 3.271, 6.347], [8.757, 8.144, 10.281], [1.984, 1.837, 8.325], [4.212, 8.426, 8.288], [0.387, 10.381, 3.768]], "Ti": [[6.207, 5.073, 3.885], [2.659, 8.223, 9.445], [4.332, 5.852, 1.249], [4.158, 8.512, 6.348], [7.316, 0.34, 2.06], [10.226, 10.413, 2.165], [1.139, 2.628, 2.377], [2.006, 5.943, 6.824], [6.878, 8.507, 4.245], [10.38, 7.07, 2.137], [9.519, 4.853, 10.076], [0.661, 9.325, 7.591]], "Zr": [[2.308, 10.493, 4.638], [9.626, 3.965, 3.984], [1.466, 5.028, 0.561], [3.774, 1.442, 7.15], [5.652, 9.452, 9.457], [8.21, 9.02, 7.147], [9.74, 6.858, 5.437], [9.847, 0.732, 5.139], [2.654, 6.671, 3.992], [1.256, 0.884, 10.44]]}}, "structure_relaxed_by_dft": {"cubic_cell_side_angstrom": 10.823, "positions_angstrom": {"Nb": [[4.576, 9.389, 1.679], [7.321, 3.743, 1.194], [3.61, 3.478, 4.591], [6.587, 2.554, 5.707], [7.987, 4.922, 7.34], [9.13, 9.891, 10.102], [0.327, 2.88, 8.091], [7.101, 6.867, 9.966], [4.63, 4.695, 9.198], [4.898, 1.594, 10.359]], "O": [[8.775, 0.225, 3.268], [7.89, 4.258, 2.982], [2.284, 4.775, 5.005], [3.825, 9.235, 10.75], [0.447, 4.453, 9.681], [0.645, 0.945, 1.629], [4.427, 5.369, 4.083], [1.004, 6.82, 5.435], [5.65, 1.056, 6.185], [3.292, 1.301, 0.213], [4.414, 2.818, 8.822], [1.704, 9.859, 9.135], [2.782, 5.492, 2.171], [10.559, 1.71, 9.562], [8.566, 8.545, 4.854], [4.259, 7.619, 2.208], [2.817, 2.716, 3.027], [6.269, 9.709, 2.857], [8.713, 6.092, 8.892], [5.947, 8.776, 5.829], [8.018, 6.766, 6.585], [1.477, 2.972, 0.59], [1.149, 7.402, 2.73], [9.617, 6.145, 3.542], [8.415, 10.708, 6.218], [7.518, 10.279, 9.0], [1.677, 7.651, 7.868], [2.276, 6.914, 10.577], [9.955, 10.044, 8.401], [10.087, 8.173, 6.993], [3.43, 10.358, 2.685], [7.798, 5.552, 0.368], [9.29, 3.85, 8.37], [10.503, 2.04, 6.614], [7.113, 3.136, 7.404], [8.32, 2.353, 4.908], [2.853, 1.579, 5.27], [5.734, 4.927, 1.893], [3.608, 6.781, 6.058], [8.923, 3.37, 0.346], [6.404, 5.336, 8.559], [6.848, 4.702, 5.569], [10.445, 6.055, 0.562], [9.578, 8.684, 2.093], [0.756, 10.398, 6.15], [6.91, 2.024, 2.069], [5.519, 3.121, 4.075], [3.559, 4.578, 10.821], [0.317, 4.305, 2.462], [3.153, 8.645, 4.617], [5.764, 0.1, 0.548], [3.397, 5.488, 8.207], [3.369, 10.233, 6.506], [1.121, 4.474, 7.281], [10.723, 2.259, 3.874], [9.524, 4.835, 5.848], [6.683, 6.872, 3.69], [6.742, 8.016, 8.444], [0.024, 10.01, 0.195], [4.798, 0.419, 8.837], [5.981, 3.193, 10.711], [6.348, 8.366, 0.216], [8.578, 0.182, 0.783], [5.212, 6.286, 10.406], [4.342, 3.281, 6.355], [8.76, 8.14, 10.264], [1.987, 1.847, 8.333], [4.21, 8.429, 8.289], [0.404, 10.38, 3.758]], "Ti": [[6.205, 5.089, 3.878], [2.659, 8.225, 9.451], [4.332, 5.868, 1.254], [4.163, 8.515, 6.349], [7.331, 0.336, 2.069], [10.234, 10.408, 2.168], [1.129, 2.621, 2.374], [2.026, 5.953, 6.817], [6.891, 8.517, 4.257], [10.356, 7.065, 2.13], [9.525, 4.846, 10.072], [0.654, 9.318, 7.592]], "Zr": [[2.322, 10.501, 4.641], [9.633, 3.968, 3.996], [1.469, 5.023, 0.566], [3.777, 1.447, 7.176], [5.651, 9.46, 9.464], [8.202, 9.013, 7.168], [9.743, 6.868, 5.446], [9.85, 0.726, 5.15], [2.651, 6.676, 3.979], [1.254, 0.888, 10.436]]}}, "run_times": ["melt and quench on the learned potential PET-MAD-S 1.6 (with VASP's single points, to correct its pressure), 6 runs (97 to 104 atoms): 4,463 to 6,915 s each on 4 vCPUs (AMD EPYC, Intel Xeon).", "r²SCAN+rVV10 relaxation in VASP, 6 runs (97 to 104 atoms): 367 to 1,829 s each on 16 vCPUs (AMD EPYC, Intel Xeon).", "r²SCAN response to a field in VASP, 4 runs (97 to 101 atoms): 1,846 to 3,681 s each on 16 vCPUs (AMD EPYC).", "r²SCAN+rVV10 force constants in VASP, 4 runs (97 to 101 atoms): 902 to 1,203 s each on 16 vCPUs (AMD EPYC).", "r²SCAN+rVV10 elastic constants in VASP, 6 runs (97 to 104 atoms): 950 to 3,184 s each on 16 vCPUs (AMD EPYC, Intel Xeon).", "HSE06 levels in VASP, 4 runs (97 to 101 atoms): 207 to 395 s each on 16 vCPUs (AMD EPYC, Intel Xeon).", "r²SCAN optical spectrum in VASP, 4 runs (97 to 101 atoms): 607 to 1,112 s each on 16 vCPUs (AMD EPYC, Intel Xeon)."]}